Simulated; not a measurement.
{"formula": "Cs3VO3Se", "space_group": "P2_1/m", "property": "band gap under pressure", "method": {"name": "r²SCAN+rVV10, from cells of slightly less and more volume with the shape and atoms relaxed, at 0 K", "program": "dft", "known_error": "In our tests of r²SCAN on nine mostly stiff crystals without moments, the gap's dE/d ln V was on average 1.0 eV from the measured one and its dE/dP 7 meV per GPa, though a soft crystal's error per GPa can be many times that."}, "notes": ["The remaining notes are on the crystal's structure and ground state.", "In a chromate or an alkali metal's vanadate, the gap in r²SCAN+rVV10 can be too wide, as four were by 15 to 23% in our tests."], "caution": "Some of these results are doubtful; see the notes after them.", "values": {"gap_slope_with_pressure_meV_per_GPa": 2.9, "gap_slope_with_log_volume_eV": -0.07, "least_direct_gap_slope_with_log_volume_eV": -0.07, "hydrostatic_bulk_modulus_GPa": 24.9}, "structure": {"cell": {"a": 6.948, "b": 6.326, "c": 9.714, "beta": 100.49}, "sites": [["Cs", "2e", 0.1673, 0.25, 0.0328], ["Cs", "2e", 0.2425, 0.25, 0.5086], ["Cs", "2e", 0.7029, 0.25, 0.2377], ["V", "2e", 0.8136, 0.25, 0.7045], ["O", "2e", 0.6955, 0.25, 0.5368], ["O", "4f", 0.0464, 0.5313, 0.2614], ["Se", "2e", 0.5821, 0.25, 0.8566]], "relaxed_in": "r²SCAN+rVV10", "starting_structure": "a guess, made by putting other elements into another crystal's structure, and relaxing or resizing it with learned potentials"}, "ground_state": {"method": "r²SCAN+rVV10", "program": "dft", "energy_above_hull_meV_per_atom": 0, "band_gap_eV": 3.14, "magnetic_order": "none"}, "notes_on_the_results": {"notes": ["With 2% less and more volume (steps of 0.02 in ln V), and the shape and atoms relaxed, the pressure changes by +0.53 and −0.47 GPa, which is a bulk modulus of 24.9 GPa. Each 1% of volume changes a by 0.55%, b by 0.30% and c by 0.19%, and the angles too.", "The r²SCAN+rVV10 gap changes by 0 meV when squeezed and by −2 meV when stretched, so dE/d ln V is −0.07 eV and dE/dP is 2.9 meV per GPa. The two sides differ, so that slope is rough.", "The gap stays direct, so the least direct gap has nearly the same slope.", "A slope of under 1 eV in the volume is within the method's error, so even its sign is unsure."]}, "run_times": {"this_property": ["r²SCAN+rVV10 relaxation in a fixed cell, 7 runs (16 atoms, 90 k-points): from 25 s (3 steps) to 70 s (5 steps) on 16 vCPUs (Intel Xeon), summing to 4.1 min.", "r²SCAN+rVV10 single point with band energies, 3 runs (16 atoms, 24 k-points, bands at 36 k-points): 5 to 13 s each on 16 vCPUs, summing to 23 s.", "Together these used 72 vCPU-minutes."]}}